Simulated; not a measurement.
{"formula": "Cs3AuH4", "space_group": "Imm2", "property": "relaxed structure and formation energy", "method": {"name": "r²SCAN+rVV10", "program": "dft"}, "notes": ["A learned potential took the relaxation's first steps, and DFT finished it. No distortion of lower symmetry was looked for, except any that an order of spins or orbitals brings, so the crystal may be unstable against one.", "The values with spin–orbit coupling rest on a further run, with no atom moved. All the others leave it out.", "The hull is built from a list of measured and predicted phases of these elements, in the same method. Most of those were relaxed by a learned potential and then loosely by DFT, which in a few left the potential's cell as it was.", "In our tests the cohesive energies of 22 transition metals missed by 0.4 eV per atom on average, and a compound carries its elements' errors in proportion.", "The formation energy leaves out zero-point energy, which matters with so much hydrogen.", "A label such as Cs1 counts that element's sites, in the structure's order.", "The formation energy is relative to bcc Cs, fcc Au and H₂ molecules.", "Our list of phases has no other structure of this formula, so none was compared.", "The gap in r²SCAN+rVV10 is typically 20 to 30% too narrow, by our tests."], "structure": {"cell": {"a": 6.348, "b": 9.018, "c": 6.625}, "sites": [["Cs", "2a", 0, 0, 0], ["Cs", "4d", 0, 0.2473, 0.4576], ["Au", "2b", 0, 0.5, 0.9752], ["H", "4c", 0.2829, 0, 0.6609], ["H", "4d", 0, 0.3211, 0.8991]], "relaxed_in": "r²SCAN+rVV10", "before_relaxation": {"source": "a calculated one from the Alexandria database", "space_group": "Imm2", "cell": {"a": 6.491, "b": 9.151, "c": 6.754}, "sites": [["Cs", "2a", 0, 0, 0], ["Cs", "4d", 0, 0.2434, 0.4707], ["Au", "2b", 0, 0.5, 0.996], ["H", "4c", 0.2826, 0, 0.6721], ["H", "4d", 0, 0.3235, 0.9041]]}}, "values": {"formation_energy_eV_per_atom": -0.253, "energy_above_hull_meV_per_atom": 55, "cohesive_energy_eV_per_atom": 2.19, "band_gap_eV": 1.98, "gap_is_direct": false, "least_direct_gap_eV": 2.25, "density_g_per_cm3": 5.25, "volume_Å3_per_atom": 23.7, "magnetic_order": "none", "formation_energy_with_spin_orbit_eV_per_atom": -0.261, "band_gap_with_spin_orbit_eV": 1.96, "least_direct_gap_with_spin_orbit_eV": 2.23, "dimensions_of_bonding": 3, "is_polar": true, "nearest_neighbours_Å": {"Au–H": 1.69, "Cs–H": 2.88}, "neighbours": {"Cs1": "4 H (2 at 2.88 and 2 at 2.97 Å) [CsH₄, all to one side, with angles of 77, 80 and 154°]", "Cs2": "7 H at 3.00 to 3.31 Å", "Au": "4 H (2 at 1.69 and 2 at 1.85 Å) [AuH₄, with angles of 96, 101 and 145°]", "H1": "1 Au at 1.85 Å and 5 Cs (1 at 2.88, 2 at 3.16 and 2 at 3.31 Å)", "H2": "1 Au at 1.69 Å and 4 Cs (1 at 2.97, 1 at 3.00 and 2 at 3.26 Å)"}, "shortest_distances_of_other_pairs_Å": {"Cs–Cs": 3.76, "Cs–Au": 3.88}, "lowest_mixture_of_other_formulas": [{"formula": "CsH", "space_group": "Pm-3m", "share_of_atoms": 0.5, "formation_energy_eV_per_atom": -0.3, "structure_is_from": "the Materials Project"}, {"formula": "CsAuH2", "space_group": "I4/mcm", "share_of_atoms": 0.5, "formation_energy_eV_per_atom": -0.316, "structure_is_from": "our own calculations"}], "energy_above_that_mixture_meV_per_atom": 55}, "notes_on_the_results": {"notes": ["The CsH in the mixture lies 7 meV per atom below a measured form, which is in space group Fm-3m (COD 9008622).", "No moments survive from a start with parallel spins.", "The band gap is indirect, from the zone-boundary point k = (0.5, 0, 0.5) to a point near k = (0, 0, 0.07). The least direct gap lies at the zone-boundary point k = (0.5, 0, 0.5). Here k is in the reciprocal axes of the conventional cell."], "on_the_method": {"known_error": "On compounds with a large volume per atom in our tests, it missed measured formation enthalpies by 0.06 eV per atom and volumes by 1.7% on average. Its competing phases and elements may have used any of our builds. Put on one zero, their energies agreed within 0.13 meV per atom in nine of ten, but about one magnetic run in fifty ended in another state."}}, "run_times": {"relaxation_and_ground_state": ["The learned potential PET-MAD, first guess at the structure, which DFT may not use (8 atoms): 13 s on 4 vCPUs (AMD EPYC).", "r²SCAN+rVV10 single point, 3 runs (8 atoms): from 9 s (3×3×3 k-mesh) to 16 s (48 k-points, spin-polarised) on 4 vCPUs (Intel Xeon), summing to 37 s.", "r²SCAN+rVV10 relaxation (8 atoms, 48 k-points, 5 steps): 10 s on 4 vCPUs (Intel Xeon).", "r²SCAN+rVV10 single point with band energies, 4 runs (8 atoms, 48 k-points): from 10 s (bands at 30 k-points) to 17 s (bands at 45 k-points) on 4 vCPUs (Intel Xeon), summing to 57 s.", "r²SCAN+rVV10+SOC single point with band energies (8 atoms, 3×3×3 k-mesh, bands at 12 k-points): 6 s on 16 vCPUs (Intel Xeon).", "Together these used 9.4 vCPU-minutes."]}}